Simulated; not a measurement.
{"formula": "CaCdInCl5", "space_group": "C2/c", "property": "relaxed structure and formation energy", "method": {"name": "r²SCAN+rVV10", "program": "dft"}, "notes": ["A learned potential took the relaxation's first steps, and DFT finished it. No distortion of lower symmetry was looked for, except any that an order of spins or orbitals brings, so the crystal may be unstable against one.", "The hull is built from a list of measured and predicted phases of these elements, in the same method. Most of those were relaxed by a learned potential and then loosely by DFT, which in a few left the potential's cell as it was.", "A label such as Cl1 counts that element's sites, in the structure's order.", "The formation energy is relative to fcc Ca, hcp Cd, fcc In and Cl₂ molecules.", "Our list of phases has no other structure of this formula, so none was compared.", "The gap of a halide in r²SCAN+rVV10 is typically 25 to 35% too narrow, by our tests."], "values": {"formation_energy_eV_per_atom": -1.779, "energy_above_hull_meV_per_atom": 68, "cohesive_energy_eV_per_atom": 3.37, "band_gap_eV": 3.5, "gap_is_direct": false, "least_direct_gap_eV": 3.55, "density_g_per_cm3": 3.13, "volume_Å3_per_atom": 29.45, "magnetic_order": "none", "dimensions_of_bonding": 3, "is_polar": false, "nearest_neighbours_Å": {"Cd–Cl": 2.47, "Ca–Cl": 2.66, "In–Cl": 2.91}, "neighbours": {"Ca": "6 Cl (2 at 2.66 and 4 at 2.75 Å) [CaCl₆ octahedron, angles 82 to 98°]", "Cd": "4 Cl (2 at 2.47 and 2 at 2.48 Å) [CdCl₄ tetrahedron, angles 98 to 120°]", "In": "3 Cl (1 at 2.91 and 2 at 3.09 Å) [InCl₃, flat, with angles of 80 and 161°; 2 more Cl at 3.49 Å]", "Cl1": "2 Ca at 2.66 Å and 1 In at 2.91 Å", "Cl2": "1 Cd at 2.48 Å, 1 Ca at 2.75 Å and 1 In at 3.09 Å", "Cl3": "1 Cd at 2.47 Å and 1 Ca at 2.75 Å"}, "shortest_distances_of_other_pairs_Å": {"Cd–In": 3.99}, "lowest_mixture_of_other_formulas": [{"formula": "CdInCl3", "space_group": "Pnma", "share_of_atoms": 0.625, "formation_energy_eV_per_atom": -1.271, "structure_is_by_analogy": true}, {"formula": "CaCl2", "space_group": "Pbca", "share_of_atoms": 0.375, "formation_energy_eV_per_atom": -2.808, "structure_is_by_analogy": true}], "energy_above_that_mixture_meV_per_atom": 68}, "structure": {"cell": {"a": 8.798, "b": 11.881, "c": 9.653, "beta": 110.96}, "sites": [["Ca", "4a", 0, 0, 0], ["Cd", "4e", 0, 0.3255, 0.25], ["In", "4e", 0, 0.6616, 0.25], ["Cl", "4e", 0, 0.9063, 0.25], ["Cl", "8f", 0.1301, 0.2053, 0.1137], ["Cl", "8f", 0.1902, 0.4296, 0.464]], "relaxed_in": "r²SCAN+rVV10", "before_relaxation": {"source": "a calculated one from the Alexandria database", "space_group": "C2/c", "cell": {"a": 9.155, "b": 12.252, "c": 10.014, "beta": 113.2}, "sites": [["Ca", "4a", 0, 0, 0], ["Cd", "4e", 0, 0.3197, 0.25], ["In", "4e", 0, 0.6716, 0.25], ["Cl", "4e", 0, 0.9166, 0.25], ["Cl", "8f", 0.1203, 0.2052, 0.1118], ["Cl", "8f", 0.1894, 0.439, 0.4438]]}}, "notes_on_the_results": {"notes": ["Through its 6 Cl, Ca shares corners with 2 Ca (Ca–Cl–Ca 130°), 4 Cd and 4 In. Through its 4 Cl, Cd shares corners with 4 Ca and 2 In. Through its 3 Cl, In shares corners with 4 Ca and 2 Cd.", "The CaCl₂ in the mixture lies 10 meV per atom below a measured form, which is in space group Pnnm (COD 1011280).", "No moments survive from a start with parallel spins.", "The band gap is indirect, from Γ to a point near k = (0.29, 0, −0.31). At their nearest, the two edges' k-points lie 0.25 Å⁻¹ apart. The least direct gap lies at a point near k = (0.24, 0, −0.25). Here k is in the reciprocal axes of the conventional cell."], "on_the_method": {"known_error": "On compounds with a large volume per atom in our tests, it missed measured formation enthalpies by 0.06 eV per atom and volumes by 1.7% on average. Its competing phases and elements may have used any of our builds. Put on one zero, their energies agreed within 0.13 meV per atom in nine of ten, but about one magnetic run in fifty ended in another state."}}, "run_times": {"relaxation_and_ground_state": ["The learned potential PET-MAD, first guess at the structure, which DFT may not use (16 atoms): 13 s on 4 vCPUs (AMD EPYC).", "r²SCAN+rVV10 single point (16 atoms, 3×3×3 k-mesh, spin-polarised): 8 s on 16 vCPUs (Intel Xeon).", "r²SCAN+rVV10 relaxation, 2 runs (16 atoms): 15 s (3×3×3 k-mesh, 7 steps) and 19 s (100 k-points, 2 steps) on 16 vCPUs (Intel Xeon).", "r²SCAN+rVV10 single point with band energies, 3 runs (16 atoms, 3×3×3 k-mesh): from 10 s (bands at 32 k-points) to 30 s (bands at 56 k-points) on 16 vCPUs (Intel Xeon), summing to 50 s.", "Together these used 25 vCPU-minutes."]}}